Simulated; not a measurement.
{"formula": "ZrSiO4", "space_group": "I4_1/a", "property": "point defect", "of": {"defect": "Si on Zr's site"}, "method": {"name": "DD-RSH-CAM supercell at one k-point, with the atoms held where r²SCAN left them after a search in PBEsol, and corrected for its size", "program": "VASP 6.6.1, with our DFT code for the band gap and the permittivities, and pydefect 0.10.1 for the correction", "known_error": "This sort of defect wasn't checked systematically, but donors' levels deeper than 0.1 eV were 0.4 eV from measured ones on average, and anion vacancies' 0.2 eV."}, "notes": ["Charges from +4 to −2 were calculated, in a supercell of 96 atoms whose images lie 9.5 Å apart. There, at one mean-value k-point, away from Γ, VASP relaxed 22 defect structures with PBEsol, and then, with r²SCAN, the best at each charge that the defect held. A relaxation stops, often at its first step in the second functional, once it is predicted to gain under 4 meV more in the first or 8 meV in the second, and that gain is counted. One that runs out of steps may have up to 50 meV left. The size correction (after Kumagai and Oba) uses a static permittivity of 13.6 to 15.6 by axis.", "An electron that might trap itself beside it wasn't sought. This Si has no valence electron left to give once the defect's charge is 0, so at +2 the further holes are on the host's atoms, some of which may have formed a new bond. Only the nearest neighbours are listed, so longer bonds may be left out.", "The remaining notes are on the crystal's structure and ground state.", "The measured crystal that matches it was made under high pressure, and may be only metastable at normal pressure.", "A real form can lie above another if it is made at high pressure or temperature. DFT can also misrank two forms, as r²SCAN puts rutile above anatase, and hcp Co above bcc.", "The gap in r²SCAN is typically 20 to 30% too narrow, by our tests."], "caution": "Some of these results are doubtful; see the notes after them.", "structure": {"origin_choice": 2, "cell": {"a": 4.739, "c": 10.534}, "sites": [["Zr", "4a", 0, 0.25, 0.125], ["Si", "4b", 0, 0.25, 0.625], ["O", "16f", 0.1569, 0.0087, 0.2977]], "relaxed_in": "r²SCAN", "starting_structure": "a measured one from the Crystallography Open Database"}, "values": {"host_band_gap_eV": 7.31, "stable_charges": [3, 2, 0, -1, -2], "transition_levels": [{"charges": "+3/+2", "above_valence_band_eV": 1.54, "below_conduction_band_eV": 5.77}, {"charges": "+2/0", "above_valence_band_eV": 2.66, "below_conduction_band_eV": 4.65}, {"charges": "0/-1", "above_valence_band_eV": 5.02, "below_conduction_band_eV": 2.28}, {"charges": "-1/-2", "above_valence_band_eV": 5.55, "below_conduction_band_eV": 1.76}]}, "ground_state": {"method": "r²SCAN", "program": "our DFT code", "energy_above_hull_meV_per_atom": 69, "magnetic_order": "none"}, "notes_on_the_results": {"notes": ["VASP then ran DD-RSH-CAM on seven of the defect's structures and on the perfect cell, with the atoms held. Those are the states that were stable in r²SCAN or might become so, and the hybrid hasn't tested any other charge. The valence-band top is the perfect cell's highest level, moved by r²SCAN's step from its k-point to the true top, and the gap of 7.3 eV is DD-RSH-CAM's by our DFT code. DD-RSH-CAM's share of exact exchange falls from 100% at short range to 24% at long range, which is the inverse of the crystal's electronic permittivity, and is half way between at 0.3 Å. Where a band edge is made of d levels whose shell isn't full, DD-RSH-CAM's gap can be far too wide: by 1 to 3 eV in the monoxides from MnO to NiO (Liu et al., 2020, J. Phys.: Condens. Matter 32, 015502). In our tests it is 0.7 eV too wide in TiO₂, whose shell is empty, and in LiCoO₂, whose cobalt has no moment, it is 6.5 eV where HSE06 gives 4.2.", "As the Fermi level rises through the gap, the defect's charge goes from +3 to +2, then 0, then −1, then −2. (+3/+2) lies 1.54 eV above the valence-band top and 5.77 eV below the conduction-band bottom. (+2/0) lies 2.66 eV above the valence-band top and 4.65 eV below the conduction-band bottom. It takes more than one electron at once (negative U), and there the charge +1 lies 0.47 eV higher. (0/−1) lies 5.02 eV above the valence-band top and 2.28 eV below the conduction-band bottom. (−1/−2) lies 5.55 eV above the valence-band top and 1.76 eV below the conduction-band bottom.", "Counting from the valence-band top, the study from r²SCAN's energies, in HSE06's gap of 6.0 eV, has (+3/+2) at 1.01 eV; (+2/0) at 1.55 eV; (0/−1) at 4.50 eV; (−1/−2) at 4.95 eV. That puts (+3/+2) 4.97 eV, (+2/0) 4.43 eV, (0/−1) 1.48 eV and (−1/−2) 1.03 eV below HSE06's conduction-band bottom.", "At a charge of 0, it has 6 O at 1.82 to 2.02 Å, where Zr had 8 O at 2.15 to 2.27 Å (of which 2 O are now 2.84 Å away), and lies 0.5 Å off the site. At a charge of −1, with one unpaired electron and 58% of the atoms' spin on one Si, it has 4 O at 1.75 to 1.92 Å, where Zr had 8 O at 2.15 to 2.27 Å (of which 4 O are now 2.56 to 2.95 Å away), and lies 0.6 Å off the site. At a charge of −2, it has 4 O at 1.91 to 2.29 Å, where Zr had 8 O at 2.15 to 2.27 Å (of which 4 O are now 2.61 to 2.90 Å away), and lies 0.5 Å off the site. At a charge of +2, it has 6 O at 1.76 to 1.88 Å, where Zr had 8 O at 2.15 to 2.27 Å (of which 2 O are now 2.64 to 3.01 Å away), and lies 0.5 Å off the site, and one O atom has moved 1.1 Å towards the defect's site. At a charge of +3, with one unpaired electron and 78% of the atoms' spin on two O, it has 6 O at 1.74 to 1.88 Å, where Zr had 8 O at 2.15 to 2.27 Å (of which 2 O are now 2.74 to 2.99 Å away), and lies 0.6 Å off the site, and one O atom has moved 1.2 Å towards the defect's site.", "At a charge of +3, DD-RSH-CAM leaves a force of 2.2 eV/Å, net of any in the perfect cell, on an atom, so that state might gain up to some tenths of an eV by relaxing.", "In the study in r²SCAN, but for the move of the valence-band top to HSE06's, the last hole at a charge of +3 is bound hardly more deeply, if at all, than one that traps itself in the perfect crystal, which gains 0.44 eV with its self-interaction avoided. So it may belong or pass to the host, and that charge may not be stable.", "The remaining notes are on the crystal's structure and ground state.", "The crystal lies 69 meV per atom above another structure of this formula, a measured one (COD 9005518) in space group I4_1/amd."]}, "run_times": {"this_property": ["Our DFT code, r²SCAN DFPT permittivity and Born charges with their ground state (12 atoms, 75 k-points, further k-points of its own for the field's response): 6 s on 16 vCPUs (AMD EPYC).", "Our DFT code, RPA@r²SCAN dielectric matrix at one q-point with its ground state (12 atoms, 9 k-points, 1,062 empty bands, 150 eV screening cutoff): 14 s on 16 vCPUs (AMD EPYC).", "Our DFT code, DD-RSH-CAM single point (12 atoms, 4×4×4 k-mesh): 16 s on 16 vCPUs (AMD EPYC).", "Our DFT code, DD-RSH-CAM's screened stand-in single point with band energies (12 atoms, 4×4×4 k-mesh, bands at 2 k-points): 31 s on 16 vCPUs (AMD EPYC).", "Our DFT code, r²SCAN single point (12 atoms, 75 k-points): 5 s on 4 vCPUs (AMD EPYC).", "Our DFT code, HSE06 single point with band energies (12 atoms, 4×4×4 k-mesh, bands at 2 k-points): 21 s on 16 vCPUs (AMD EPYC).", "Our DFT code, r²SCAN single point with band energies (12 atoms, 147 k-points, bands at 4 k-points): 6 s on 4 vCPUs (AMD EPYC).", "Our DFT code, r²SCAN DFPT Γ-point phonons, permittivity and Born charges with their ground state (12 atoms, 75 k-points, further k-points of its own for the field's response): 12 s on 16 vCPUs (AMD EPYC).", "pydefect, finite-size charge corrections, 39 runs: 2 to 7 s each on 4 vCPUs (AMD EPYC), summing to 1.9 min.", "Its runs, timed or not, include those on the perfect crystal, and the semilocal search for the defect's structures."]}}